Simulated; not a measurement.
{"formula": "Pd6AlSb", "space_group": "P4/mmm", "property": "band gap", "method": {"name": "HSE06, without phonons or spin–orbit coupling, but for the values that name the coupling", "program": "dft", "known_error": "In our tests HSE06 closed several narrow gaps, of up to 0.3 eV, and an optical one of 0.75 eV. A zero can also be false where the real crystal has a lower symmetry."}, "structure": {"cell": {"a": 3.948, "c": 7.876}, "sites": [["Pd", "1a", 0, 0, 0], ["Pd", "1b", 0, 0, 0.5], ["Pd", "4i", 0, 0.5, 0.2404], ["Al", "1c", 0.5, 0.5, 0], ["Sb", "1d", 0.5, 0.5, 0.5]], "relaxed_in": "r²SCAN", "starting_structure": "a calculated one from the Alexandria database"}, "values": {"band_gap_eV": 0.0, "band_gap_with_spin_orbit_eV": 0.0}, "ground_state": {"method": "r²SCAN", "program": "dft", "energy_above_hull_meV_per_atom": 24, "band_gap_eV": 0.0, "band_gap_with_spin_orbit_eV": 0.0, "magnetic_order": "none"}, "notes_on_the_results": {"notes": ["When HSE06 is made self-consistent with spin–orbit coupling, there is still no gap."]}, "run_times": {"this_property": ["HSE06 single point with band energies (8 atoms, 128 k-points, bands at 7 k-points): 18 s on 16 vCPUs (AMD EPYC).", "r²SCAN+SOC single point with band energies (8 atoms, 216 k-points, with a search for the band edges over many further k-points): 14 s on 16 vCPUs (AMD EPYC).", "HSE06+SOC single point with band energies (8 atoms, 128 k-points, bands at 2 k-points): 2.6 min on 16 vCPUs (AMD EPYC).", "Together these used 50 vCPU-minutes."]}}